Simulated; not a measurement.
{"formula": "Ti2Pt4Cu3", "space_group": "C2/m", "property": "orbital make-up of the electronic states", "method": {"name": "r²SCAN, with Löwdin's projections of the states", "program": "our DFT code", "known_error": "In our tests on 61 crystals, our DFT code and VASP agreed within 0.05 eV on a centre and 1 point on a share nine times in ten, but another choice of orbitals often changes a share by 10 to 60% of itself, and typically moves a centre by 0.1 eV, or by 0.3 for an early metal's d and 0.7 for a metal's p."}, "notes": ["Our DFT code projects the states on free atoms' orbitals, made orthogonal by Löwdin's method, and our own script averages over energy, so counts and shares are approximate.", "A shell's centre is the mean energy of the middle 80% of its filled states, over all its element's atoms, and its marks are the means around their 10% and 90% points. Its count includes its share of the bonds, so a formally empty shell has one too.", "Energies are from the Fermi level, and states are counted down to −12 eV, or −17 for Ti 3d. A shell may have gaps between its marks, so its centre is a mean and needn't be a level. Weight in a distant band can pull a mark far out, and the centre too.", "Densities of states are of both spins, and are converged to about 5%, except beside narrow peaks and in dips. Those at the Fermi level are averaged over about 0.1 eV, so beside a steep edge they take in its tail.", "The rest of the states lies in shells that aren't named, such as most elements' outer s, or in no orbital, as between the atoms. Most metals' empty p shells aren't projected on, so their neighbours' counts and shares take in part of that weight.", "These states are calculated without spin–orbit coupling, which would split Pt 5d."], "values": {"filled_shells": {"Ti 3d": {"electrons_per_atom": 2.8, "centre_eV": -2.66, "lower_mark_eV": -5.7, "upper_mark_eV": -0.3}, "Pt 5d": {"electrons_per_atom": 9.0, "centre_eV": -3.82, "lower_mark_eV": -5.8, "upper_mark_eV": -1.5}, "Cu 3d": {"electrons_per_atom": 9.7, "centre_eV": -2.88, "lower_mark_eV": -4.6, "upper_mark_eV": -1.7}}, "states_at_the_fermi_level_per_eV_per_atom": 0.47, "mean_states_per_eV_per_atom_in_ranges_from_the_fermi_level": {"−1.5 to 0 eV": 0.65, "−0.3 to 0 eV": 0.5, "0 to 0.3 eV": 0.44, "0 to 1.5 eV": 0.59}, "shares_at_the_fermi_level_percent": {"Ti 3d": 42, "Pt 5d": 25, "Cu 3d": 9, "the rest": 25}, "states_at_the_fermi_level_per_eV_per_atom_of_its_element": {"Ti 3d": 0.88, "Pt 5d": 0.26, "Cu 3d": 0.12}}, "structure": {"cell": {"a": 8.403, "b": 3.878, "c": 8.048, "beta": 106.08}, "sites": [["Ti", "4i", 0.3288, 0, 0.7741], ["Pt", "4i", 0.0126, 0, 0.3337], ["Pt", "4i", 0.3356, 0, 0.112], ["Cu", "2a", 0, 0, 0], ["Cu", "4i", 0.3386, 0, 0.4507]], "relaxed_in": "r²SCAN", "starting_structure": "a calculated one from the Alexandria database"}, "ground_state": {"method": "r²SCAN", "program": "our DFT code", "energy_above_hull_meV_per_atom": 58, "magnetic_order": "none"}, "notes_on_the_results": {"notes": ["Within 1.5 eV of the Fermi level the density of states, per eV and atom and averaged over about 0.1 eV, is highest (1.60) at the upper end of that range. Within 1.5 eV of the Fermi level it is lowest (0.21) at +0.65 eV."]}, "run_times": {"this_property": ["Our DFT code, r²SCAN single point with density of states (9 atoms, 500 k-points, 3,249-point k-mesh for the density of states): 49 s on 16 vCPUs (AMD EPYC)."]}}